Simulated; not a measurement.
{"formula": "V4ZnGeC2", "space_group": "P-6m2", "property": "surface energy and work function", "of": {"face": "(0 0 0 1)", "terminations": ["Zn, with V at 2.14 Å beneath it as cut", "V, with C at 1.04 Å beneath it as cut"]}, "method": {"name": "r²SCAN on a slab", "program": "dft", "known_error": "In our r²SCAN tests, work functions were 0.2 eV too low on average and up to 0.7 (37 faces of 16 crystals), and five elements' mean surface energies within 21% of measurement; compounds' are untested."}, "notes": ["The surface stress is rough: in our test on one face of a metal, it went from 0.8 to 1.9 N/m with the mesh and the thickness.", "The cut breaks 39.8 V–Zn (2.74 Å) bonds per nm², for the two new faces together.", "The slab's two sides differ, so its energy and stress are their means, and any pair of numbers is in the order of the terminations.", "The slab is bare and stoichiometric. A learned potential (PET-OMat) chose its cut and starting positions, from which r²SCAN relaxed it, with its middle held. A reconstruction may have been missed, and no other thickness was tried."], "structure": {"cell": {"a": 2.951, "c": 12.525}, "sites": [["V", "2g", 0, 0, 0.3422], ["V", "2h", "1/3", "2/3", 0.171], ["Zn", "1a", 0, 0, 0], ["Ge", "1d", "1/3", "2/3", 0.5], ["C", "2i", "2/3", "1/3", 0.2539]], "relaxed_in": "r²SCAN", "starting_structure": "a calculated one from the Open Quantum Materials Database", "slab": {"atoms": 8, "thickness_A": 12.5, "surface_cell": {"a": 2.95, "b": 2.95, "gamma": 120.0}}}, "values": {"mean_surface_energy_J_per_m2": 1.85, "work_function_eV": [4.35, 4.71], "mean_tensile_surface_stress_averaged_over_directions_N_per_m": 0.9, "outer_atoms_move_out_from_slab_middle_A": [{"Zn": -0.07}, {"V": -0.02}]}, "ground_state": {"method": "r²SCAN", "program": "dft", "energy_above_hull_meV_per_atom": 37, "magnetic_order": "none"}, "run_times": {"this_property": ["The learned potential PET-OMat, first guess at the structure, which DFT may not use (8 atoms): 8 s on 4 vCPUs (Intel Xeon).", "The learned potential PET-OMat, screening and relaxations of candidate slabs, 3 runs (at most 112 atoms): from 1.7 min (1 face) to 3.9 min (13 faces) on 16 vCPUs (AMD EPYC), summing to 7.3 min.", "r²SCAN relaxation in a fixed cell (8 atoms, 169 k-points, cell with vacuum, 4 steps): 20 s on 4 vCPUs (Intel Xeon).", "r²SCAN relaxation in a fixed cell, 2 runs (40 atoms, 39 k-points, cell with vacuum, 6 steps): 57 to 69 s each on 16 vCPUs.", "r²SCAN single point, 4 runs (8 atoms): from 31 s (361 k-points, cell with vacuum) to 5.4 min (2,470 k-points) on 4 vCPUs (Intel Xeon), summing to 9.9 min.", "r²SCAN single point, 2 runs (40 atoms, 95 k-points, cell with vacuum): 31 to 69 s each on 16 vCPUs (AMD EPYC).", "Together these used 3.6 vCPU-hours.", "These runs were for 3 cuts of its faces together."]}}